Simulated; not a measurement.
{"formula": "Sr4Mg6F19", "space_group": "I23", "property": "relaxed structure and formation energy", "method": {"name": "r²SCAN", "program": "dft", "known_error": "On oxides and halides in our tests, it missed measured formation enthalpies by 0.07 eV per atom and volumes by 1% on average. Its competing phases and elements may have used any of our builds. Put on one zero, their energies agreed within 0.13 meV per atom in nine of ten, but about one magnetic run in fifty ended in another state."}, "notes": ["A learned potential took the relaxation's first steps, and DFT finished it. No distortion of lower symmetry was looked for, except any that an order of spins or orbitals brings, so the crystal may be unstable against one.", "The hull is built from a list of measured and predicted phases of these elements, in the same method. Most of those were relaxed by a learned potential and then loosely by DFT, which in a few left the potential's cell as it was.", "The states at the Fermi level are averaged over about 0.1 eV.", "A label such as F1 counts that element's sites, in the structure's order.", "The formation energy is relative to fcc Sr (ferromagnetic in r²SCAN, unlike the real metal; the moments lower that metal by about 8 meV per Sr atom), hcp Mg and F₂ molecules.", "Our list of phases has no other structure of this formula, so none was compared."], "caution": "Some of these results are doubtful; see the notes after them.", "values": {"formation_energy_eV_per_atom": -3.844, "energy_above_hull_meV_per_atom": 93, "cohesive_energy_eV_per_atom": 5.02, "band_gap_eV": 0.0, "states_at_fermi_level_per_eV_per_atom": 0.07, "unenhanced_sommerfeld_coefficient_mJ_per_K2_per_mol_of_atoms": 0.16, "density_g_per_cm3": 3.71, "volume_Å3_per_atom": 13.22, "magnetic_order": "none", "dimensions_of_bonding": 3, "is_polar": false, "nearest_neighbours_Å": {"Mg–F": 1.96, "Sr–F": 2.59}, "neighbours": {"Sr": "10 F at 2.59 to 2.80 Å", "Mg": "6 F (2 at 1.96, 2 at 1.98 and 2 at 2.01 Å) [MgF₆ octahedron, angles 84 to 108°]", "F1": "4 Sr at 2.59 Å", "F2": "2 Mg at 2.01 Å (96° apart) and 2 Sr at 2.73 Å", "F3": "2 Mg at 1.96 and 1.98 Å (121° apart) and 2 Sr at 2.62 and 2.80 Å"}, "shortest_distances_of_other_pairs_Å": {"Mg–Mg": 2.98, "Sr–Mg": 3.42}, "lowest_mixture_of_other_formulas": [{"formula": "MgF2", "space_group": "P4_2/mnm", "share_of_atoms": 0.569, "formation_energy_eV_per_atom": -3.835, "structure_is_from": "the Materials Project"}, {"formula": "SrF2", "space_group": "Fm-3m", "share_of_atoms": 0.414, "formation_energy_eV_per_atom": -4.24, "structure_is_from": "the Materials Project"}, {"formula": "Mg", "share_of_atoms": 0.017}], "energy_above_that_mixture_meV_per_atom": 93}, "structure": {"cell": {"a": 9.152}, "sites": [["Sr", "8c", 0.1637, 0.1637, 0.1637], ["Mg", "12e", 0.1627, 0.5, 0], ["F", "2a", 0, 0, 0], ["F", "12d", 0.3523, 0, 0], ["F", "24f", 0.0338, 0.2888, 0.6719]], "relaxed_in": "r²SCAN", "before_relaxation": {"source": "a calculated one from the Alexandria database", "space_group": "I23", "cell": {"a": 9.285}, "sites": [["Sr", "8c", 0.1632, 0.1632, 0.1632], ["Mg", "12e", 0.1632, 0.5, 0], ["F", "2a", 0, 0, 0], ["F", "12d", 0.3519, 0, 0], ["F", "24f", 0.0325, 0.2884, 0.6731]]}}, "notes_on_the_results": {"notes": ["Through its 10 F, Sr shares faces with 3 Mg, edges with 3 Sr and 3 Mg, and corners with 6 Sr and 3 Mg. Through its 6 F, Mg shares faces with 2 Sr, edges with 2 Sr and 1 Mg, and corners with 2 Sr and 4 Mg (Mg–F–Mg 121°).", "No moments survive from a start with parallel spins.", "Its Fermi level lies about 1.1 eV above a gap of about 7.7 eV, with 1 electron between them for every 29 atoms.", "In our runs, under 1% of the halogen-rich crystals that began from a measured structure were metals without moments. So the real crystal may distort, split its valences or take moments, and have a gap, though HSE06 seldom opened one in such a metal's own structure."]}, "run_times": {"relaxation_and_ground_state": ["The learned potential PET-MAD, first guess at the structure, which DFT may not use (29 atoms): 16 s on 4 vCPUs (AMD EPYC).", "r²SCAN single point, 2 runs (29 atoms): 14 s (5×5×5 k-mesh, light settings) and 19 s (3×3×3 k-mesh, spin-polarised) on 4 vCPUs (AMD EPYC).", "r²SCAN single point, 3 runs (29 atoms): from 14 s (5×5×5 k-mesh, spin-polarised, light settings) to 27 s (256 k-points, spin-polarised) on 16 vCPUs (AMD EPYC), summing to 58 s.", "r²SCAN relaxation (29 atoms, 5×5×5 k-mesh, 6 steps): 15 s on 16 vCPUs (AMD EPYC).", "r²SCAN single point with band energies (29 atoms, 5×5×5 k-mesh, bands at 43 k-points): 20 s on 16 vCPUs (AMD EPYC).", "Together these used 28 vCPU-minutes."]}}